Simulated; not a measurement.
{"formula": "HfN", "space_group": "Fm-3m", "property": "the elastic constants, and the bulk, shear and Young's moduli", "method": {"name": "small strains, starting from the crystal as relaxed in vdW-DF-cx", "program": "VASP 6.6.1", "run_in": "vdW-DF-cx", "as_run": ["VASP strained the relaxed crystal, in vdW-DF-cx."], "in_general": "The cell is strained slightly along each independent direction, its atoms are relaxed, and the elastic constants are read from the stresses, in the ground state's own method and magnetic order. The moduli are Hill's means for a dense polycrystal at 0 K. They say how a perfect crystal gives at first, and nothing of when it yields or breaks. Our DFT code, VASP or ABINIT gives the forces and stresses, and our own scripts fit the constants to them. Outside our DFT code they also relax the atoms, and they correct VASP's stress for its cutoff."}, "notes": ["VASP strained the relaxed crystal, in vdW-DF-cx."], "structure": {"cell": {"a": 4.511}, "sites": [["Hf", "4a", 0, 0, 0], ["N", "4b", 0.5, 0.5, 0.5]], "relaxed_in": "vdW-DF-cx", "starting_structure": "a measured one from the Crystallography Open Database"}, "values": {"bulk_modulus_in_GPa": 291, "shear_modulus_in_GPa": 164, "Young's_modulus_in_GPa": 414}, "notes_on_the_results": {"notes": ["Elastic constants in GPa (atoms relaxed under strains of about 2%): C₁₁ = 645, C₁₂ = 114, C₄₄ = 117.", "A polycrystal, by Hill's mean: bulk modulus 291 GPa, shear modulus 164 GPa, Young's modulus 414 GPa, Poisson's ratio 0.26."]}, "run_times": {"this_calculation": ["The learned potential PET-OMat, finite-difference Hessian to precondition DFT's relaxation, 2 runs (2 atoms): 1 s each on 4 vCPUs (AMD EPYC).", "VASP, vdW-DF-cx relaxation in a fixed cell for the elastic constants, 2 runs (2 atoms, 26×26×26 k-mesh, 1 step): 73 s to 1.7 min each on 16 vCPUs.", "Together these used 47 vCPU-minutes."]}}